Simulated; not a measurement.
{"guest": "Rh", "face": "NbSi₂(10-12)", "about": "Rh in place of Nb, from the face inwards. That bears on whether it gathers at the face of a growing film of NbSi2, or is buried in it. The face was cut from the crystal with a = 4.81, c = 6.61 Å, with Si outermost.", "method": "Plane-wave PAW DFT in VASP 6.6.1, with its usual datasets at 450 eV. rev-vdW-DF2 made the structures, from the proposals of the learned potential PET-MAD. RPBE, BEEF-vdW and r²SCAN+rVV10 are single points on those, with all lengths scaled to each one's own lattice. The face is an ideal one, in a small cell with no other defect, and energies are electronic unless they say otherwise. The slab is Nb24Si52, 10.2 Å thick with its lowest 24 atoms held, in a cell of 1.02 nm² by 23.9 Å. Its k-mesh is 2×2 shifted for structures and 4×3 shifted for energies, which are extrapolated from a Gaussian smearing of 0.2 eV, and have a dipole correction. The slab's runs have no spin, and each state was tested for a magnet from one start in rev-vdW-DF2. As the clean slab relaxed, an atom moved by 0.39 Å from the ideal cut. Against rev-vdW-DF2's, lengths are +0.5% in RPBE, +0.0% in BEEF-vdW, -0.4% in r²SCAN+rVV10. The guest is counted from solid Rh, and the atom that it replaces from solid Nb, which needn't be in equilibrium with this compound.", "search": "One Nb atom was replaced in each of 4 of its planes. At each site, PET-MAD relaxed 32 starts up to 1.5 Å off the site, and DFT the lowest one or two that stayed within 2.4 Å of it and left the other atoms on theirs. Any structure in which whole planes of the film had slid was set aside, even if lower, since these values are for the unfaulted film. The guest may be lower between the atoms, on top of the face, or where a neighbour has filled the site, none of which is sought here, and nor is any barrier.", "known_errors": ["Our check against measurements, mostly quoted ones, had only lone atoms in pure metals, with no halogen and only two on a lattice site. It added the interstitials' zero-point energies. For the deepest H's energy against the enthalpy of solution in the bulk, in 14 cases (H), rev-vdW-DF2 was off by a mean 0.11 eV (24% of their mean size), and by 21% in the changes between them, which met our mark. The first figure is 42% in RPBE, 52% in BEEF-vdW and 23% in r²SCAN+rVV10. For the face's state against the deepest, beside the enthalpy of segregation, in 15 cases (C, S, Si and H), rev-vdW-DF2 was off by a mean 0.29 eV (23% of their mean size), and by 56% in the changes between them, which missed our mark. The first figure is 25% in RPBE, 25% in BEEF-vdW and 30% in r²SCAN+rVV10. Those on a lattice site were off by 0.70 eV (50%) and 0.75 eV (79%), against measurements that we had marked beforehand as weak.", "In random samples, the differences between a case's states and tops moved by a mean 0.01 eV (1% of their mean size) and at most 0.10 eV, in 174 cases, with two more k-points each way in rev-vdW-DF2. Lone atoms' formation energies then moved by a mean 0.01 eV (1% of their mean size) and at most 0.14 eV, in 171 cases. The Bader charges' grid wasn't tested.", "Our DFT code, a second code with its own datasets, differed on the energies between states and tops by a mean 0.02 eV (1% of their mean size) and at most 0.14 eV, in 122 cases, and in r²SCAN+rVV10 by a mean 0.02 eV (1% of their mean size) and at most 0.15 eV, in 122 cases. It didn't repeat the formation energies.", "On lattice sites, a larger slab moved those differences in rev-vdW-DF2 by a mean 0.11 eV (13% of their mean size) and at most 0.53 eV, in 18 cases, and the formation energies by a mean 0.09 eV (5% of their mean size) and at most 0.59 eV, in 20 cases.", "Between the atoms, a larger slab moved those differences in rev-vdW-DF2 by a mean 0.08 eV (4% of their mean size) and at most 0.37 eV, in 9 cases, and the formation energies by a mean 0.05 eV (4% of their mean size) and at most 0.20 eV, in 9 cases.", "With three times the starts, on the same potential, 1 of 119 states and 1 of 15 tops were new or over 0.05 eV lower."], "sites": [{"site_under_the_outermost_atoms_Å": 0.7, "the_guest_lies": "in the site", "formation_energy_eV": {"rev-vdW-DF2": -0.29, "RPBE": -0.33, "BEEF-vdW": -0.36, "r²SCAN+rVV10": -0.29, "range": "0.07 eV, 22% of their mean size", "signs": "agree"}, "energy_over_that_at_4.1_Å_eV": {"rev-vdW-DF2": -1.18, "RPBE": -1.15, "BEEF-vdW": -1.22, "r²SCAN+rVV10": -1.28, "range": "0.13 eV, 11% of their mean size", "signs": "agree"}, "in_rev-vdW-DF2": {"move_off_the_site_Å": 0.29, "height_over_the_clean_face's_outermost_atoms_Å": -1.03, "nearest_neighbours_Å": {"Si": [2.4, 2.46, 2.57, 2.58, 2.65, 2.69, 2.74, 2.76], "Nb": [3.0]}, "bader_charge_e": -0.82, "largest_move_of_a_film_atom_Å": 0.56, "it_and_its_neighbours_Å": "Rh 0.00 0.00 -1.03; Si -1.27 -0.78 -2.92; Si 1.14 -1.99 -1.93; Si 0.76 2.32 -0.24; Si -0.17 2.13 -2.49; Si 2.30 -0.89 -0.04; Si -2.33 -0.91 -0.05; Si 2.47 1.07 -1.54; Si -2.47 1.15 -1.47; Nb 1.17 0.28 -3.78"}}, {"site_under_the_outermost_atoms_Å": 1.2, "the_guest_lies": "in the site", "formation_energy_eV": {"rev-vdW-DF2": -0.06, "RPBE": -0.09, "BEEF-vdW": -0.09, "r²SCAN+rVV10": 0.04, "range": "0.13 eV, of values near zero", "signs": "differ"}, "energy_over_that_at_4.1_Å_eV": {"rev-vdW-DF2": -0.95, "RPBE": -0.9, "BEEF-vdW": -0.95, "r²SCAN+rVV10": -0.95, "range": "0.05 eV, 5% of their mean size", "signs": "agree"}, "in_rev-vdW-DF2": {"move_off_the_site_Å": 0.27, "height_over_the_clean_face's_outermost_atoms_Å": -1.44, "nearest_neighbours_Å": {"Si": [2.44, 2.46, 2.58, 2.61, 2.64, 2.69, 2.7], "Nb": [3.0]}, "bader_charge_e": -0.81, "largest_move_of_a_film_atom_Å": 0.14, "it_and_its_neighbours_Å": "Rh 0.00 0.00 -1.44; Si 1.37 -0.91 -3.24; Si -1.13 -1.96 -2.40; Si -2.32 1.01 -1.98; Si -2.21 -0.95 -0.42; Si 0.08 2.19 -2.90; Si -1.06 2.01 0.00; Si 2.47 0.98 -1.90; Nb -1.15 0.23 -4.20"}}, {"site_under_the_outermost_atoms_Å": 3.3, "the_guest_lies": "in the site", "formation_energy_eV": {"rev-vdW-DF2": 0.55, "RPBE": 0.47, "BEEF-vdW": 0.53, "r²SCAN+rVV10": 0.61, "range": "0.14 eV, 26% of their mean size", "signs": "agree"}, "energy_over_that_at_4.1_Å_eV": {"rev-vdW-DF2": -0.34, "RPBE": -0.34, "BEEF-vdW": -0.33, "r²SCAN+rVV10": -0.38, "range": "0.05 eV, 14% of their mean size", "signs": "agree"}, "in_rev-vdW-DF2": {"move_off_the_site_Å": 0.2, "height_over_the_clean_face's_outermost_atoms_Å": -3.46, "nearest_neighbours_Å": {"Si": [2.49, 2.55, 2.56, 2.58, 2.59, 2.66, 2.8, 2.82, 3.03]}, "bader_charge_e": -0.78, "largest_move_of_a_film_atom_Å": 0.29, "it_and_its_neighbours_Å": "Rh 0.00 0.00 -3.46; Si -1.16 -0.85 -5.49; Si 0.06 0.18 -0.91; Si 1.15 -2.02 -4.53; Si -0.02 2.08 -5.00; Si -0.01 2.32 -2.32; Si -2.36 1.04 -4.14; Si 2.50 1.06 -4.16; Si 2.34 -1.19 -2.41; Si -2.54 -1.25 -2.39"}}, {"site_under_the_outermost_atoms_Å": 4.1, "the_guest_lies": "in the site", "formation_energy_eV": {"rev-vdW-DF2": 0.89, "RPBE": 0.82, "BEEF-vdW": 0.86, "r²SCAN+rVV10": 0.99, "range": "0.17 eV, 19% of their mean size", "signs": "agree"}, "in_rev-vdW-DF2": {"move_off_the_site_Å": 0.09, "height_over_the_clean_face's_outermost_atoms_Å": -4.2, "nearest_neighbours_Å": {"Si": [2.58, 2.6, 2.61, 2.61, 2.7, 2.73, 2.77, 2.81, 3.0, 3.03]}, "bader_charge_e": -0.68, "largest_move_of_a_film_atom_Å": 0.12, "it_and_its_neighbours_Å": "Rh 0.00 0.00 -4.20; Si 1.18 1.91 -2.93; Si 0.10 -0.35 -6.77; Si -0.04 -2.50 -4.96; Si -1.14 0.72 -1.96; Si 0.05 2.12 -5.88; Si 2.39 1.03 -5.02; Si -2.34 -1.17 -3.28; Si -2.46 1.07 -5.02; Si 2.57 -1.20 -3.23; Si 0.04 -2.32 -2.25"}}], "run_times": ["rev-vdW-DF2 single points on a crystal at several volumes in VASP, 3 runs (1 to 9 atoms): 361 to 774 s each on 16 vCPUs (AMD EPYC).", "RPBE single points on a crystal at several volumes in VASP, 3 runs (1 to 9 atoms): 25 to 153 s each on 16 vCPUs (AMD EPYC, Intel Xeon).", "BEEF-vdW single points on a crystal at several volumes in VASP, 3 runs (1 to 9 atoms): 242 to 795 s each on 16 vCPUs (AMD EPYC, Intel Xeon).", "r²SCAN+rVV10 single points on a crystal at several volumes in VASP, 3 runs (1 to 9 atoms): 82 to 637 s each on 16 vCPUs (AMD EPYC).", "a search with the learned potential PET-MAD, 5 runs (76 atoms): 61 to 77 s each on 16 vCPUs (AMD EPYC).", "rev-vdW-DF2 relaxation of a slab in VASP, with the learned potential PET-MAD choosing the steps, 8 runs (76 atoms): 799 to 1,443 s each on 16 vCPUs (AMD EPYC, Intel Xeon).", "rev-vdW-DF2 single point on a slab in VASP, with Bader's charges by critic2, 5 runs (76 atoms): 550 to 1,120 s each on 16 vCPUs (AMD EPYC).", "RPBE, BEEF-vdW and r²SCAN+rVV10 single points on a slab in VASP, 5 runs (76 atoms): 3,357 to 5,696 s each on 16 vCPUs (AMD EPYC).", "rev-vdW-DF2 test for spin in VASP, 5 runs (76 atoms): 903 to 5,428 s each on 16 vCPUs (AMD EPYC, Intel Xeon)."]}